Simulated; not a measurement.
{"material": "amorphous SiO₂/largely crystalline HfO₂ with an oxide layer of 50% Dy and 50% Ta", "family": "dipole layers between amorphous silica and largely crystalline hafnia", "design": {"dopant": "Ta", "codopant": "Dy", "share": 50}, "added_cations_1e14_per_cm2": {"Dy": 3.63, "Ta": 3.63}, "method": "Learned potentials made this structure. NEP89 quenched the two films, and PET-MAD relaxed them, and then, with every mass set to 25 u, melted the middle of the stack at 5000 K, held it at 3200 K for 4.5 ps, cooled it to 1400 K in 9 ps and then to 100 K, and relaxed it. r²SCAN in our DFT code at 500 eV (PAW, Γ point, dipole correction) then relaxed it for up to 12 steps, towards 0.12 eV/Å. Atoms tagged 0 stayed where the potentials put them, and those tagged 2 moved as one body. The undoped stacks' and crystalline oxides' values were calculated beforehand in our DFT code, with the same PAW files. A threshold shift is the vacuum step of a blank, which is the same stack with a layer of HfO₂, less this stack's. The learned potential is poor for open 4f shells, so it melted Y in place of Dy, and only the DFT relaxation tells the two apart. There Dy is trivalent, with its 4f electrons held in the core, so their levels are left out of the gap.", "check_against_measurements": "This method missed its check: for six elements, differences between mean shifts were 0.32 V off, where 0.25 was allowed and predicting no change gives 0.44. That supports a large change's direction, and not its size. The other quantities are unchecked. Measured with Dy alone, in other stacks: about −0.25 V from a 1 nm cap, of which an unknown share reached the interface (Van Elshocht et al., Journal of Vacuum Science and Technology B 27, 209, 2009).", "limits": "There is no silicon channel, gate metal or fixed charge, and the layer was put at the interface by hand. The potentials have no explicit long-range electrostatics. PET-MAD's energies favour large dipoles more than r²SCAN's do, so it probably exaggerates differences between layers. The slab's free faces can set its gap. The melt's height is fixed by an assumed volume for each oxide, which the added thickness mostly repeats.", "note": "This is one small glass. Its step scatters from glass to glass by 0.6 to 1.2 V, depending on the layer, so only the mean of many is a prediction. A state's shares are as our DFT code divides it among the atoms, and another division would give other shares.", "caution": "Some of these results are doubtful; see the notes after them.", "zero_of_the_shifts": "The blank only adds HfO₂ to HfO₂, which should shift nothing, yet its vacuum step lies 0.26 ± 0.05 V from that of the stack with no layer, for an unknown cause. So the zero of these shifts is unsure by about that much, and those from the blank were mostly more negative than the measured ones. This layer's mean shift is negative from the blank and positive from the stack with no layer, so the calculation doesn't show which way it moves a threshold.", "threshold_shift_of_all_cells_V": {"mean": -0.116, "standard_error": 0.074, "cells": 128, "mean_from_the_stack_with_no_layer": 0.149}, "r2SCAN": {"vacuum_step_hafnia_less_silica_eV": 0.495, "slab_gap_eV": 3.396, "highest_filled_state_shares": {"O": 0.95, "Si": 0.0, "Hf": 0.05, "Ta": 0.0, "Dy": 0.0}, "lowest_empty_state_shares": {"O": 0.64, "Si": 0.34, "Hf": 0.0, "Ta": 0.01, "Dy": 0.0}, "threshold_shift_V": -2.356, "largest_force_left_eV_per_angstrom": 0.592, "dopants": {"Dy": {"effective_coordination_number": 5.23, "oxygen_bond_angstrom": 2.247, "share_of_its_oxygens_on_Si": 0.33, "share_of_its_oxygens_on_Hf": 0.33}, "Ta": {"effective_coordination_number": 4.66, "oxygen_bond_angstrom": 1.925, "share_of_its_oxygens_on_Si": 0.42, "share_of_its_oxygens_on_Hf": 0.26}}, "Si_O_Si_bridges": 42, "oxygens_on_one_Si": 11, "O_O_bonds": 0}, "structure_from_the_learned_potentials": {"cell_angstrom": [10.5, 10.5, 29.0], "elements": "O O O O Si O Si O O O O O Si O O Si Si Si O Si Si O O O Si O Si O O Si O O O Si O O O O O Si Si O O Si O O O O O Si Si O O O O O O Si Si O Si O O O Si Si O O Si O O Si O Hf Hf O O O O O O O O O O O O Hf O O Hf Hf O O O Hf Hf O O Hf O Hf Hf O Hf Hf Hf Hf O O Hf O Hf O O O O O O O O O O Hf O O O O Hf Hf Hf Hf O O O O Hf O Hf O O Hf O O O O Ta Dy Ta O O O O O O Dy O O O O O O Ta Dy O Ta O Dy", "tags": "010011110010000101000110111100010010000011101100100010111111000110101101212112222211122112221222111211121121112222121111211121222112122222212111111111111111111111111111", "positions_angstrom": [[7.958, 3.794, 7.5], [6.296, 8.472, 9.815], [5.118, 6.359, 5.2], [9.864, 5.05, 5.949], [2.859, 9.737, 9.503], [0.635, 2.88, 9.508], [0.772, 4.069, 12.66], [4.319, 9.52, 12.876], [9.252, 0.925, 7.651], [0.346, 1.408, 5.518], [1.991, 4.838, 13.426], [6.62, 9.999, 7.514], [1.799, 3.466, 8.462], [5.679, 4.941, 7.288], [5.818, 0.955, 5.341], [9.947, 6.792, 11.976], [1.825, 1.175, 6.196], [3.031, 8.602, 12.495], [1.164, 7.209, 6.407], [4.845, 2.131, 5.891], [5.746, 4.946, 5.656], [6.133, 3.647, 9.52], [4.614, 4.005, 11.834], [1.703, 10.051, 6.201], [1.872, 2.268, 10.403], [1.123, 0.587, 16.267], [6.986, 7.115, 10.939], [6.326, 5.624, 11.224], [5.318, 7.782, 7.529], [0.31, 5.913, 6.981], [3.46, 8.271, 5.855], [10.32, 3.454, 13.74], [8.858, 8.914, 8.68], [5.643, 9.071, 8.463], [2.788, 8.861, 10.872], [2.117, 8.838, 8.28], [7.311, 4.863, 5.191], [4.976, 3.59, 5.139], [1.847, 2.175, 7.484], [2.095, 8.552, 6.681], [9.27, 7.413, 9.248], [8.443, 0.908, 12.835], [6.224, 0.229, 11.624], [9.296, 1.217, 6.022], [6.192, 7.937, 12.168], [2.982, 3.277, 9.572], [4.357, 10.012, 8.781], [9.771, 6.56, 8.006], [7.93, 6.668, 9.663], [6.4, 3.652, 7.972], [5.002, 7.804, 5.929], [8.697, 2.614, 5.446], [10.267, 7.536, 10.523], [8.28, 0.032, 5.472], [8.126, 0.775, 10.043], [6.636, 9.541, 14.026], [0.026, 5.264, 11.798], [8.491, 10.475, 8.717], [5.889, 9.483, 12.591], [0.04, 7.558, 13.268], [6.719, 10.214, 5.876], [3.318, 1.574, 5.618], [5.481, 2.404, 7.402], [1.571, 2.798, 11.894], [7.495, 1.248, 11.6], [8.514, 4.124, 6.003], [2.239, 0.701, 10.022], [6.064, 8.851, 5.252], [6.069, 4.036, 11.067], [3.364, 6.99, 12.596], [1.253, 4.799, 7.713], [10.031, 7.949, 14.828], [6.401, 2.387, 22.037], [9.068, 9.384, 19.791], [7.866, 2.384, 23.429], [5.221, 5.704, 14.212], [10.273, 4.187, 20.143], [1.148, 5.887, 22.04], [1.148, 9.391, 22.036], [1.151, 2.39, 22.046], [9.124, 9.4, 21.839], [3.912, 7.641, 23.796], [7.803, 0.463, 19.714], [10.326, 2.386, 18.299], [3.54, 0.433, 15.486], [6.718, 4.132, 23.859], [3.875, 9.401, 21.84], [1.021, 0.647, 18.338], [7.547, 2.48, 18.245], [3.91, 4.139, 23.806], [5.288, 7.635, 22.33], [7.87, 5.884, 23.428], [2.328, 9.329, 17.872], [1.473, 7.64, 23.849], [9.126, 2.388, 21.847], [5.282, 0.637, 22.329], [6.287, 4.108, 18.6], [9.06, 1.925, 15.535], [6.406, 7.686, 16.26], [0.032, 0.64, 22.331], [5.047, 0.609, 20.171], [6.205, 7.37, 18.211], [3.73, 9.381, 19.622], [6.723, 7.635, 23.855], [3.566, 5.914, 19.718], [6.339, 0.815, 18.414], [7.871, 9.389, 23.426], [3.612, 2.362, 19.709], [10.303, 0.654, 20.205], [2.515, 0.584, 19.78], [2.62, 5.887, 23.426], [6.398, 9.386, 22.04], [2.619, 2.388, 23.434], [9.158, 4.139, 23.803], [3.559, 8.282, 15.741], [1.466, 0.637, 23.858], [2.508, 4.107, 19.886], [6.069, 3.925, 16.535], [5.253, 9.44, 18.133], [7.775, 4.162, 20.063], [9.157, 0.636, 23.804], [10.298, 7.6, 20.152], [5.006, 4.1, 20.218], [8.891, 5.886, 19.664], [6.715, 0.637, 23.855], [10.281, 9.415, 18.235], [3.908, 0.64, 23.802], [1.47, 4.141, 23.861], [0.035, 7.64, 22.327], [8.945, 2.42, 19.732], [1.049, 7.634, 18.361], [0.034, 4.136, 22.335], [5.009, 7.647, 20.105], [9.125, 5.89, 21.843], [9.162, 7.641, 23.796], [3.878, 5.885, 21.843], [2.619, 9.392, 23.424], [3.875, 2.392, 21.848], [5.282, 4.133, 22.334], [2.005, 9.216, 13.611], [6.399, 5.883, 22.044], [1.052, 4.193, 18.388], [2.468, 7.743, 19.871], [7.788, 7.864, 19.439], [0.951, 3.998, 16.36], [7.482, 5.744, 18.15], [5.966, 3.609, 14.794], [2.353, 2.42, 15.76], [8.113, 0.586, 14.84], [7.078, 0.224, 16.54], [7.51, 4.609, 14.31], [6.501, 1.84, 14.509], [4.939, 5.795, 18.261], [8.317, 6.95, 12.122], [10.209, 5.892, 18.147], [7.118, 6.88, 14.318], [2.361, 2.402, 17.971], [0.741, 8.095, 15.928], [9.193, 9.374, 14.817], [7.021, 2.823, 11.655], [9.129, 6.64, 15.185], [4.002, 3.55, 14.452], [3.814, 5.173, 13.132], [9.454, 4.194, 15.499], [5.006, 2.335, 18.267], [2.215, 9.499, 15.561], [2.208, 5.946, 18.157], [5.281, 9.576, 15.795]]}, "structure_after_r2SCAN": {"cell_angstrom": [10.5, 10.5, 29.0], "elements": "O O O O Si O Si O O O O O Si O O Si Si Si O Si Si O O O Si O Si O O Si O O O Si O O O O O Si Si O O Si O O O O O Si Si O O O O O O Si Si O Si O O O Si Si O O Si O O Si O Hf Hf O O O O O O O O O O O O Hf O O Hf Hf O O O Hf Hf O O Hf O Hf Hf O Hf Hf Hf Hf O O Hf O Hf O O O O O O O O O O Hf O O O O Hf Hf Hf Hf O O O O Hf O Hf O O Hf O O O O Ta Dy Ta O O O O O O Dy O O O O O O Ta Dy O Ta O Dy", "tags": "010011110010000101000110111100010010000011101100100010111111000110101101212112222211122112221222111211121121112222121111211121222112122222212111111111111111111111111111", "positions_angstrom": [[7.958, 3.794, 7.5], [6.44, 8.607, 9.72], [5.118, 6.359, 5.2], [9.864, 5.05, 5.949], [2.891, 9.704, 9.502], [0.65, 2.862, 9.506], [0.759, 3.956, 12.593], [4.445, 9.086, 12.97], [9.252, 0.925, 7.651], [0.346, 1.408, 5.518], [1.915, 4.615, 13.534], [6.62, 9.999, 7.514], [1.799, 3.466, 8.462], [5.679, 4.941, 7.288], [5.818, 0.955, 5.341], [10.099, 6.633, 11.878], [1.825, 1.175, 6.196], [3.062, 8.365, 12.442], [1.164, 7.209, 6.407], [4.845, 2.131, 5.891], [5.746, 4.946, 5.656], [6.197, 3.511, 9.512], [4.565, 3.916, 11.68], [1.703, 10.051, 6.201], [1.894, 2.212, 10.37], [1.078, 0.276, 15.977], [7.187, 6.718, 11.033], [6.646, 5.235, 11.329], [5.318, 7.782, 7.529], [0.31, 5.913, 6.981], [3.46, 8.271, 5.855], [10.072, 3.386, 13.421], [8.858, 8.914, 8.68], [5.643, 9.071, 8.463], [2.92, 8.794, 10.841], [2.117, 8.838, 8.28], [7.311, 4.863, 5.191], [4.976, 3.59, 5.139], [1.847, 2.175, 7.484], [2.095, 8.552, 6.681], [9.246, 7.427, 9.224], [8.454, 0.56, 12.674], [6.15, -0.054, 11.574], [9.296, 1.217, 6.022], [6.136, 7.553, 11.945], [2.997, 3.241, 9.538], [4.357, 10.012, 8.781], [9.771, 6.56, 8.006], [7.933, 6.585, 9.607], [6.4, 3.652, 7.972], [5.002, 7.804, 5.929], [8.697, 2.614, 5.446], [10.275, 7.497, 10.475], [8.28, 0.032, 5.472], [8.009, 0.733, 9.953], [6.846, 9.061, 13.789], [0.239, 5.163, 11.578], [8.345, 10.433, 8.626], [5.966, 9.107, 12.439], [0.178, 7.271, 13.213], [6.719, 10.214, 5.876], [3.318, 1.574, 5.618], [5.481, 2.404, 7.402], [1.631, 2.69, 11.88], [7.423, 0.953, 11.535], [8.514, 4.124, 6.003], [2.244, 0.649, 10.007], [6.064, 8.851, 5.252], [6.078, 3.764, 11.078], [3.26, 6.734, 12.446], [1.253, 4.799, 7.713], [10.068, 7.587, 14.732], [6.356, 2.011, 21.685], [9.001, 9.008, 19.451], [7.821, 2.009, 23.078], [5.087, 5.442, 14.166], [10.219, 3.821, 19.8], [1.103, 5.512, 21.688], [1.103, 9.016, 21.685], [1.106, 2.015, 21.695], [9.079, 9.025, 21.487], [3.867, 7.265, 23.444], [7.752, 0.082, 19.397], [10.249, 2.025, 17.966], [3.551, 0.1, 15.365], [6.673, 3.757, 23.507], [3.83, 9.026, 21.488], [0.952, 0.298, 18.067], [7.477, 2.096, 17.936], [3.865, 3.763, 23.455], [5.243, 7.26, 21.978], [7.826, 5.508, 23.077], [2.271, 9.028, 17.578], [1.428, 7.264, 23.497], [9.081, 2.012, 21.496], [5.237, 0.262, 21.977], [6.236, 3.735, 18.28], [9.041, 1.633, 15.284], [6.385, 7.354, 15.991], [-0.013, 0.264, 21.98], [5.0, 0.244, 19.827], [6.14, 7.003, 17.924], [3.68, 9.028, 19.292], [6.678, 7.259, 23.503], [3.508, 5.55, 19.376], [6.276, 0.441, 18.12], [7.826, 9.013, 23.074], [3.574, 2.006, 19.383], [10.249, 0.286, 19.858], [2.464, 0.229, 19.479], [2.575, 5.512, 23.074], [6.353, 9.011, 21.688], [2.574, 2.013, 23.082], [9.113, 3.763, 23.451], [3.57, 7.947, 15.527], [1.422, 0.262, 23.506], [2.452, 3.75, 19.572], [6.106, 3.502, 16.21], [5.2, 9.079, 17.794], [7.72, 3.796, 19.726], [9.112, 0.261, 23.452], [10.244, 7.212, 19.783], [4.95, 3.716, 19.872], [8.833, 5.512, 19.318], [6.67, 0.262, 23.503], [10.222, 9.065, 17.905], [3.864, 0.264, 23.451], [1.425, 3.766, 23.509], [-0.01, 7.264, 21.975], [8.877, 2.045, 19.402], [0.973, 7.244, 18.013], [-0.011, 3.761, 21.983], [4.955, 7.28, 19.756], [9.08, 5.514, 21.491], [9.118, 7.266, 23.444], [3.833, 5.509, 21.491], [2.574, 9.016, 23.072], [3.83, 2.017, 21.496], [5.238, 3.758, 21.982], [2.006, 9.027, 13.464], [6.354, 5.507, 21.692], [0.999, 3.818, 18.085], [2.425, 7.38, 19.493], [7.734, 7.481, 19.11], [0.887, 3.595, 16.049], [7.419, 5.369, 17.802], [5.956, 3.111, 14.495], [2.342, 2.065, 15.511], [8.202, 0.189, 14.667], [7.146, -0.219, 16.311], [7.4, 4.224, 14.002], [6.436, 1.309, 14.346], [4.88, 5.416, 17.918], [8.461, 6.748, 12.112], [10.13, 5.49, 17.774], [7.078, 6.477, 14.18], [2.296, 2.051, 17.688], [0.787, 7.657, 15.815], [9.34, 9.058, 14.725], [6.842, 2.481, 11.705], [9.104, 6.306, 15.0], [4.014, 3.135, 14.176], [3.734, 4.94, 13.08], [9.377, 3.872, 15.343], [4.943, 1.96, 17.911], [2.228, 9.191, 15.445], [2.14, 5.562, 17.822], [5.303, 9.24, 15.46]]}, "notes_on_the_results": {"known_limit": "Where our DFT code holds a lanthanide's 4f shell in the core, it uses pslibrary's PAW files with an added f projector. That projector was set by agreement with VASP, so a repeat in VASP isn't wholly independent. "}, "run_times": ["melt and quench of 2 cells with the learned potential PET-MAD, 64 runs (168 atoms): 2,017 to 6,355 s each on 4 vCPUs (AMD EPYC, Intel Xeon).", "r²SCAN relaxation in our DFT code, 128 runs (168 atoms): 111 to 1,017 s each on 16 vCPUs (AMD EPYC, Intel Xeon).", "HSE06 single point in our DFT code, 4 runs (168 atoms): 610 to 1,222 s each on 16 vCPUs (AMD EPYC, Intel Xeon)."]}